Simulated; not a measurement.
{"material": "amorphous Al₀.₇La₀.₃O₁.₅ on 4H-SiC", "family": "amorphous insulators on GaN and silicon carbide", "design": {"channel": "4H-SiC", "host": "Al", "guest": "La", "share": 0.3, "nitrogen": 0}, "what": "band alignment of amorphous Al₀.₇La₀.₃O₁.₅ on 4H-SiC(0001)", "method": "The line-up is the mean of 10 stacks in r²SCAN, and the insulator's edges are the median of 6 vibrating cells in dielectric-dependent PBE0. All were quenched with the learned potential PET-MAD. The channel's edges are HSE06's, with spin–orbit coupling. The code is our DFT code, but for the channel's lattice and spin–orbit shift and the permittivity, which are VASP's. The interfaces are abrupt, with no interlayer. A stack has a gap if r²SCAN gives it over 0.3 eV at its one k-point. The others are averaged in, and the barriers are unsound if they are the majority. VASP is version 6.6.1, in our patched build r9 for the channel, and our patched build r10 for the permittivity. Stacks and cells of the glass are tested by their structures, with limits of our own, and those that fail are left out of the means. A stack fails if no chain of bonds leads through its insulator, if it holds a molecule of N₂, or if it partly crystallised. A cell of the glass fails for either of the last two reasons, and also counts as partly crystallised if neighbouring cations' bond-order vectors q₆ overlap by over 0.5 on average. One with a bond between two anions is also run in r²SCAN on 2×2×2 k-points, and fails unless it has a gap of at least 0.5 eV there. Any that fail several tests are counted under only one. The method's own check against measurements was made without these tests. PET-MAD gives forces in two ways, as the gradient of its energy and by a quicker direct prediction, which needn't agree with it. The glass alone was quenched with the gradient. The stacks, and the glasses in the method's own check against measurements, were quenched with the direct forces. On average, the middles of the stacks' films are 90% as dense as the glass. The optical permittivity is from r²SCAN in VASP.", "check_against_measurements": {"summary": "Barriers for holes were compared with 18 photoemission values from three groups, mostly of simple oxides on GaN. A change of insulator within one group's values was 0.63 eV off, against 1.03 eV for predicting no change, but among the metal oxides alone it was hardly better than predicting no change. Barriers for electrons failed the same check (1.6 eV off, no better than no change), and oxynitrides, the interface's own dipole and the other properties are unchecked.", "properties": {"barrier for holes": {"bar": "missed, with an error in a change of 0.63 eV, where 0.5 was allowed and predicting no change gives 1.03", "least_change_taken_as_resolved": "0.65 eV"}}, "failed": {"barrier for electrons": "an error in a change of 1.63 eV, against a bar of 0.50 and 1.60 for predicting no change"}}, "known_limit": "Against 12 measured cases on GaN and SiC, ten of this method's conduction edges were within about 0.8 eV, as often high as low. MgO's was about 3 eV too low, and that of an oxide of Al and Ti 1.5 eV too high. So a change in the barrier for electrons between insulators was no better than predicting none.", "caveats": ["By our own rule, a cell is partly crystallised if its cations' strongest Bragg peak is over half a perfect crystal's. Glassy ones have 0.15 to 0.4 of it, and some lie between.", "The hybrid's gaps of these glasses can miss those of real films by about 2 eV either way. Silica's is 9.9 eV against a measured 8.9 (Afanas'ev and Stesmans, 2000), and MgO's barriers on GaN are 2.3 eV for holes and 0.1 for electrons, against a measured 1.2 and 2.8 (Supardan and colleagues, 2019)."], "against_photoemission": "This very pair wasn't compared. In the check's Al₂O₃ on 4H-SiC, the insulator's conduction edge over the channel's valence edge is 0.82 eV below one group's measured value, and the barrier for holes is 0.71 eV above one group's measured value. This design may miss by another amount.", "percent_of_stacks_with_a_gap": 100.0, "channel_gap_ev": 3.137, "values": {"electron_barrier_ev": 0.979, "hole_barrier_ev": 2.415, "insulator_gap_ev": 6.532, "density_g_cm3": 4.082, "optical_permittivity": 3.084}, "standard_errors_of_sampling": {"electron_barrier_ev": 0.107, "hole_barrier_ev": 0.109, "insulator_gap_ev": 0.061, "density_g_cm3": 0.031, "optical_permittivity": 0.024}, "tests_of_the_structures": {"stacks": {"calculated": 10, "passed": 10}, "cells_of_the_glass": {"calculated": 6, "passed": 6}}, "definitions": "The barrier for holes is the channel's valence edge less the insulator's, and that for electrons is the insulator's conduction edge less the channel's. By our own rule, the glass's valence edge passes over one filled level for every 20 anions, which in oxides usually puts it 0.2 to 0.7 eV under the highest, and with nitrogen can put it further. Its conduction edge passes over up to as many empty levels that are spread over fewer than ten atoms.", "run_times": ["r²SCAN and HSE06 on the channel's crystal in our DFT code (8 atoms): 8 s on 16 vCPUs (Intel Xeon).", "melt and quench of the insulator on the channel with PET-MAD, 10 runs (280 atoms): 1,206 to 1,524 s each on 16 vCPUs (AMD EPYC, Intel Xeon).", "r²SCAN relaxation of the stack in our DFT code, 10 runs (376 atoms): 154 to 512 s each on 16 vCPUs (AMD EPYC, Intel Xeon).", "melt, quench and vibrations of the glass with PET-MAD, on its energy's gradient, 6 runs (110 atoms): 4,251 to 4,314 s each on 4 vCPUs (AMD EPYC).", "r²SCAN relaxation of the glass in our DFT code, 6 runs (110 atoms): 75 to 379 s each on 16 vCPUs (AMD EPYC, Intel Xeon).", "levels of the glass in our DFT code, once with HSE06 and twice with dielectric-dependent PBE0, 6 runs (110 atoms): 180 to 323 s each on 16 vCPUs (AMD EPYC)."]}